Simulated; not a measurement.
{"formula": "Pd2NbIn", "space_group": "P4/mmm", "property": "electric field gradients and quadrupole couplings", "method": {"name": "r²SCAN", "program": "our DFT code", "known_error": "In our tests on 74 crystals, 83 quadrupole couplings of various elements lay typically 10% from the measured ones, and within 25% four times in five, though small ones can be far off."}, "notes": ["The gradients are for atoms at rest. Vzz is the tensor's principal value of largest size. A coupling is the size of eQVzz/h, for the isotope's tabulated quadrupole moment Q (Stone, IAEA, INDC(NDS)-0833, 2021).", "Spin–orbit coupling is left out, which can move the gradients at and beside In. In our tests it moved some heavy elements' by next to nothing, and Bi's in Bi₂Se₃ by over half.", "The gradient at Pd is what is left of large parts that cancel. In our repeats of gradients over 0.3 × 10²¹ V/m² that passed our other checks, our DFT code's and VASP's sizes differed by over a quarter at 3 of 36 sites of Pd and 12 of 55 of Pt."], "caution": "Some of these results are doubtful; see the notes after them.", "structure": {"cell": {"a": 2.952, "c": 7.698}, "sites": [["Pd", "2g", 0, 0, 0.2486], ["Nb", "1c", 0.5, 0.5, 0], ["In", "1d", 0.5, 0.5, 0.5]], "relaxed_in": "r²SCAN", "starting_structure": "a calculated one from the Alexandria database"}, "values": {"sites": {"Pd": {"Vzz_1e21_V_per_m2": 2.86, "asymmetry": 0.0, "isotope": "105Pd", "quadrupole_coupling_size_MHz": 45.6, "highest_NQR_line_MHz": 13.7}, "Nb": {"Vzz_1e21_V_per_m2": 0.01}, "In": {"Vzz_1e21_V_per_m2": -2.85, "asymmetry": 0.0, "Vzz_axis": "along c", "isotope": "115In", "quadrupole_coupling_size_MHz": 53.3, "highest_NQR_line_MHz": 8.88}}}, "ground_state": {"method": "r²SCAN", "program": "our DFT code", "energy_above_hull_meV_per_atom": 74, "magnetic_order": "none"}, "notes_on_the_results": {"notes": ["By Löwdin's projections, In's p orbital along the axis of Vzz holds 0.84 electrons, and the two across it 0.72 each on average. These counts move charge from anions to cations, so they compare only between sites with like neighbours, and to about 0.03 electron. In our tests an imbalance of under 0.2 electron followed the gradient poorly.", "At Pd and Nb, a coarser mesh of k-points may change the gradient by up to a quarter, or by 0.04 × 10²¹ V/m² where it is small.", "At Nb the asymmetry comes out as 0.00, and 93Nb's coupling and highest NQR line as 0.078 and 0.013 MHz. Only Vzz is given as a value, and it shows only that the gradient is near zero, since in a metal so small a one may be mostly the k-mesh's noise."]}, "run_times": {"this_property": ["Our DFT code, r²SCAN single point with electric field gradients (4 atoms, 14,580 k-points): 11 s on 16 vCPUs (AMD EPYC).", "Our DFT code, r²SCAN single point with electric field gradients (4 atoms, 6,174 k-points): 28 s on 4 vCPUs (Intel Xeon).", "Our DFT code, r²SCAN single point (4 atoms, 2,904 k-points): 14 s on 4 vCPUs (AMD EPYC).", "Together these used 5.7 vCPU-minutes."]}}